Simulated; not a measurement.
{"film": "amorphous InGaZnO₄", "defect": "one H in an oxygen vacancy", "method": "Plane-wave PAW DFT in VASP 6.6.1, with the potentials In_d, Ga_d_GW, Zn, O and H, at 450 eV, in a periodic amorphous cell of about 72 metal atoms, made self-consistent at the one k-point (¼, ¼, ¼). Each run begins with a rough one in PBEsol, which in a charged cell gives a BRMIX warning, as it starts from neutral atoms. Every run is a single point at a structure that r²SCAN relaxed in our DFT code, in a cell that a learned potential had quenched. A defect's structure is a minimum from a search about one site. It needn't be the lowest there, nor its charge the stable one. The cell has one defect for about 100 O, and a uniform background cancels any charge. Its O are matched to the perfect film's by the least movement, which also names any vacant site, and a distance from the defect is from the nearest of that site and its H. r²SCAN and LAK are meta-GGAs, and HSE06 is a screened hybrid. A shift is a core electron's binding energy, as XPS sees it, less its element's mean in the perfect cell. An initial-state shift has no hole, and is that of the depth of r²SCAN's 1s level, for the metals too. A shift with the hole comes from the cost in total energy of taking an electron from one atom's O 1s, In 3d, Ga 2p or Zn 2p shell and out of the cell, while the valence electrons relax, without spin, and the atoms and the other core electrons are held. That cost less the 1s level's depth is set against its mean over eight O, or two atoms of that metal, drawn at random from the perfect cell, and the difference is added to the initial-state shift. A defect's cell is aligned with the perfect one on the levels of the half of the atoms that lie furthest from the defect. The atoms described are any hydroxyl's O, the nearest metal to any H on metal and, where electrons are trapped, the nearby metal or pair of metals whose spheres gain most s electrons in r²SCAN. Beside an H, those must also match the metals that hold the electrons in our DFT code. If that leaves no O or no metal, the most changed one is added, which is that within 4 Å whose 1s level the defect moves most, up or down. In, Ga and Zn count as bonded to O within 2.65, 2.35 and 2.5 Å, and to H within 2.45, 2.2 and 2.25, and H to O within 1.3.", "film's_making": "The film is modelled by 8 cubic, periodic and stoichiometric cells of 168 atoms, with no surface and no hydrogen of their own. A learned potential cooled each from a melt, at 10 K/ps from 1,900 to 700 K, at no pressure. r²SCAN relaxed the cells to zero pressure, though a cube keeps a shear stress of about 1 GPa, and aged them: it put a vacancy (neutral, and +2) or a proton at each O, or a hydride beside each metal atom, relaxed, undid that and relaxed again, and kept any form that was over 0.04 eV lower with no O–O or metal–metal bond. A wider search can still find lower ones. A sputtered or ALD film isn't made so, and its structure may differ.", "known_errors": "An initial-state shift can have the wrong sign beside a defect: in our first 450 or so defects, r²SCAN's hole added 0.4 to 1.0 eV at a hydroxyl, and took 0.3 to 1.0 eV from a metal with trapped electrons, 0.2 ± 0.1 from a hydride's metal and 0.1 ± 0.2 from an O beside a vacancy. Beside a charged defect that was alone, with no free carriers, the shifts would be roughly 0.2 eV higher for each positive charge and lower for each negative one, which can be 100% of them, and that isn't added. The few drawn atoms leave the zero of the shifts with a hole unsure by about 0.04 eV, or 8% of a shift of 0.5 eV. In five defects' cells, a cutoff of 600 eV or four k-points moved r²SCAN's shifts by at most 0.01 eV, or 2% of their mean size. Between gases, such shifts were within about 5% of those of PySCF with all electrons, though each metal had only two or three gases. No larger cell was tried, and no second code has repeated a film.", "lab_check": "Against hydroxyls' measured O 1s shifts in eight crystalline hydroxides and oxyhydroxides, r²SCAN's were 14% (0.16 eV) off on average, mostly too small, which passes our bar of 25%. LAK's and HSE06's were 12% off. In amorphous InGaZnO₄, ZnGa₂O₄ and ZnAl₂O₄, seven separations of O 1s from a metal's line, less the same in that metal's own oxide, were 92% (0.23 eV) off in r²SCAN, which misses that bar, though the sources themselves scatter by 0.1 to 0.3 eV. The shifts of metal–metal bonds in GaSe and InSe had the right sign and were 33% too small, but are too few for a test. No shift at a vacancy or a hydride was checked.", "series": "XPS shifts: single H atoms in oxygen vacancies in amorphous InGaZnO₄", "cell": {"name": "cell 5, site 92, from a later search", "atoms_with_no_defect": "In24 Ga24 Zn24 O96", "side_Å": 12.84, "film's_density_g/cm³": 5.84}, "charge": "−1", "hydrogen_is": "H on metal", "metals_about_the_vacant_site_in_the_perfect_film": "In3Ga", "atoms_within_4_Å_of_the_defect_or_described_below,_by_their_numbers_in_this_cell,_xyz_in_Å": "the vacant site: -2.09 0.99 -0.52; H 167: 0.00 0.00 0.00; Ga 32: -1.13 0.21 -1.27; Zn 65: 0.56 0.19 1.55; In 12: -1.89 2.29 0.85; In 4: -3.55 -0.21 0.41; O 76: -2.22 0.87 -2.82; Zn 53: -0.42 -2.28 0.65; O 77: -1.18 -1.72 -1.26; O 117: 0.34 1.12 -2.19; In 23: -3.80 2.00 -2.11; O 122: 1.30 -1.59 1.61; O 105: -3.31 3.36 -0.48; O 139: 2.19 1.13 1.07; O 152: -4.93 1.22 -0.53; O 135: -1.99 -1.27 1.62; O 142: -0.82 1.16 2.49; O 165: -3.71 1.67 1.84; O 154: 0.13 3.08 0.10; Zn 62: 1.73 -0.14 -2.55; O 83: 2.60 -1.39 -1.30; In 9: 3.19 -0.62 0.54; O 85: -4.29 -1.44 -1.32; Ga 47: 0.40 2.94 -1.79; Ga 39: 1.82 2.88 0.94; O 146: -1.06 3.91 -2.39; Ga 31: -1.68 -0.42 3.22; Zn 58: -4.98 2.81 0.84; O 124: 0.88 -3.58 -0.72; Zn 60: -0.02 -2.96 -2.42", "about_this_form": ["A wider search in r²SCAN has since found a lower form at this site and charge.", "In r²SCAN this form's highest filled level lies over the conduction edge or within 0.3 eV of it, so in a larger cell the band may take its electrons.", "Its H is bonded as at charge +1, and metals nearby trap the two further electrons. Except in Ga-rich films with no In, such forms nearly always lie over their site's form at +1 in HSE06, even with the Fermi level at the conduction edge."], "atoms": [{"line": "O 1s of atom 146", "is": "the most changed O within 4 Å", "neighbours_(and_how_many_O_each_metal_has)": "Ga at 1.85 Å (4 O), In at 2.12 Å (5 O), In at 2.14 Å (5 O)", "from_the_defect_Å": 3.62, "in_the_perfect_film": "Ga at 1.90 Å (4 O), In at 2.18 Å (5 O), In at 2.23 Å (6 O), In at 2.56 Å (6 O)", "moved_from_there_Å": 0.33, "initial-state_shift_in_r²SCAN_eV": -0.11, "of_which_the_change_from_the_perfect_film_eV": -0.56, "shift_with_the_hole_eV": {"r²SCAN": -0.19, "LAK": -0.16, "HSE06": -0.18}}, {"line": "Zn 2p of atom 65", "is": "the nearest metal to an H on metal", "neighbours": "O at 1.93, 1.94 and 1.94 Å; H at 1.66 Å; nearest metal Zn at 2.80 Å", "from_the_defect_Å": 1.66, "in_the_perfect_film": "O at 1.91, 1.95, 2.02 and 2.18 Å; nearest metal Ga at 2.64 Å", "moved_from_there_Å": 0.94, "initial-state_shift_in_r²SCAN_eV": 0.46, "of_which_the_change_from_the_perfect_film_eV": -0.28, "shift_with_the_hole_eV": {"r²SCAN": -0.1, "LAK": -0.18, "HSE06": -0.11}}, {"line": "In 3d of atom 12", "is": "a metal with a share of the trapped electrons", "neighbours": "O at 2.16, 2.17, 2.22, 2.26 and 2.30 Å; nearest metal In at 3.03 Å", "from_the_defect_Å": 1.9, "in_the_perfect_film": "O at 2.11, 2.11, 2.17, 2.20, 2.21 and 2.28 Å; nearest metal Zn at 3.13 Å", "moved_from_there_Å": 0.21, "s_electrons_gained_in_r²SCAN": 0.07, "initial-state_shift_in_r²SCAN_eV": 0.24, "of_which_the_change_from_the_perfect_film_eV": 0.36, "shift_with_the_hole_eV": {"r²SCAN": -0.35, "LAK": -0.32, "HSE06": -0.38}}, {"line": "In 3d of atom 4", "is": "a metal with a share of the trapped electrons", "neighbours": "O at 2.13, 2.20, 2.24, 2.25 and 2.36 Å; nearest metal Ga at 2.97 Å", "from_the_defect_Å": 2.1, "in_the_perfect_film": "O at 2.13, 2.17, 2.18, 2.21, 2.25 and 2.27 Å; nearest metal Zn at 3.05 Å", "moved_from_there_Å": 0.16, "s_electrons_gained_in_r²SCAN": 0.06, "initial-state_shift_in_r²SCAN_eV": 0.08, "of_which_the_change_from_the_perfect_film_eV": 0.31, "shift_with_the_hole_eV": {"r²SCAN": -0.49, "LAK": -0.47, "HSE06": -0.53}}], "other_atoms_within_4_Å": {"columns": "the atom (and its neighbours), its distance from the defect in Å, its initial-state shift in r²SCAN, and the change in that from the perfect film, in eV", "rows": ["Ga 32 (3 O and 1 H, was 4 O) 1.44 0.31 -0.01", "O 76 (InGa2) 2.31 0.35 -0.09", "Zn 53 (5 O) 2.41 0.16 -0.09", "O 77 (GaZn3) 2.44 0.00 -0.45", "O 117 (Ga2Zn) 2.49 0.07 -0.44", "In 23 (5 O, was 6 O) 2.55 0.48 0.07", "O 122 (In2Zn2) 2.61 -0.28 -0.20", "O 105 (In3Zn) 2.67 0.25 0.13", "O 139 (InGaZn) 2.68 -0.14 -0.19", "O 152 (In3Zn) 2.85 -0.38 0.12", "O 135 (InGaZn) 2.86 -0.42 -0.09", "O 142 (In2GaZn) 2.87 0.69 0.01", "O 165 (In2Zn2) 2.94 -0.70 -0.14", "O 154 (InGa2) 3.08 0.18 -0.07", "Zn 62 (4 O) 3.09 -0.04 0.06", "O 83 (In2GaZn) 3.22 -0.36 0.07", "In 9 (6 O) 3.29 -0.12 -0.12", "O 85 (InGaZn2) 3.38 0.03 -0.01", "Ga 47 (4 O) 3.41 -0.24 -0.32", "Ga 39 (4 O) 3.53 0.05 0.01", "Ga 31 (4 O) 3.66 -0.35 -0.26", "Zn 58 (5 O) 3.68 -0.03 0.05", "O 124 (Ga2Zn2) 3.76 -0.07 0.09", "Zn 60 (6 O) 3.83 -0.18 0.02"]}, "initial-state_shifts_in_r²SCAN_of_the_cell's_95_O": {"mean_change_from_the_perfect_film_of_the_15_within_4_Å_eV": -0.12, "greatest_eV": {"here": 0.69, "at_the_same_sites_in_the_perfect_film": 0.68}, "number_over_+0.8_eV": {"here": 0, "at_the_same_sites_in_the_perfect_film": 0}}, "rough_addition_to_the_shifts_beside_the_defect_if_it_were_alone,_with_no_background_or_free_carriers,_as_a_point_charge_in_the_film's_calculated_static_permittivity_eV": -0.2, "mean_seconds_for_one_hole_on_16_vCPUs,_with_the_last_two_starting_from_r²SCAN's_orbitals": {"the start in PBEsol": 224, "r²SCAN": 450, "LAK": 498, "HSE06": 2733}, "run_times": ["r²SCAN ground state, with core levels and field gradients, in VASP, 2 runs (168 atoms): 377 to 502 s each on 16 vCPUs (AMD EPYC).", "single points with a core hole in r²SCAN, then LAK, then HSE06, in VASP, 4 runs (168 atoms): 2,494 to 5,333 s each on 16 vCPUs (AMD EPYC, Intel Xeon).", "LAK ground state, with core levels and field gradients, in VASP (168 atoms): 886 s on 16 vCPUs (AMD EPYC).", "HSE06 ground state, with core levels and field gradients, in VASP (168 atoms): 3,195 s on 16 vCPUs (Intel Xeon)."]}